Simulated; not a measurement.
{"formula": "Cr3TeI6Br", "space_group": "P3m1", "property": "effective masses", "method": {"name": "r²SCAN+U+rVV10 without spin–orbit coupling or phonons, as the bare bands' conductivity masses, averaged over each edge's carriers at 300 K", "program": "The DFT code and BoltzTraP2 26.3.1", "known_error": "We have no test on magnets, whose masses depend strongly on the functional and the U."}, "notes": ["A carrier's mass is the harmonic mean over directions.", "The distance to the next band is the least at one k-point, among the states within 0.1 eV of the edge.", "A density-of-states mass is that of one band with both spins which would hold as many carriers.", "Spin–orbit coupling on its heavy atoms can change the masses markedly.", "The moments are held in their order, which a real crystal may have lost at 300 K. Another order, even of nearly the same energy, can halve or double a heavy mass.", "These masses can depend strongly on the U, and with the same U two codes differed by a quarter in one of our tests. Real carriers in such a crystal may hop as small polarons, which are left out.", "Coordinates of k are in the reciprocal axes of the conventional cell.", "The remaining notes are on the crystal's structure and ground state.", "In our tests on five chlorides and bromides, the gap in r²SCAN with a U was up to 1.5 eV too narrow.", "With spin–orbit coupling a gap in r²SCAN+U+rVV10 is usually too narrow, so it needn't be nearer the real one than the gap without.", "r²SCAN+U+rVV10 can choose the wrong magnetic order, or give one to a crystal that really has none."], "caution": "Some of these results are doubtful; see the notes after them.", "values": {"electron_mass_mₑ": 0.87, "electron_masses_by_direction_mₑ": {"in the ab plane": 0.67, "along c": 2.2}, "electron_density_of_states_mass_mₑ": 2.5, "effective_density_of_conduction_states_at_300_K_per_cm3": 9.9e+19, "conduction_bottom_at": "near k = (0, 0.47, 0.36)", "distance_to_the_next_conduction_band_of_its_spin_eV": 0.01, "distance_to_the_conduction_bottom_of_the_other_spin_eV": 1.74, "hole_mass_mₑ": 1.5, "hole_masses_by_direction_mₑ": {"in the ab plane": 1.9, "along c": 1.0}, "hole_density_of_states_mass_mₑ": 2.9, "effective_density_of_valence_states_at_300_K_per_cm3": 1.2e+20, "valence_top_at": "near k = (0.08, 0.08, 0)", "distance_to_the_next_valence_band_of_its_spin_eV": 0.0, "distance_to_the_valence_top_of_the_other_spin_eV": 0.02}, "structure": {"cell": {"a": 7.874, "c": 6.477}, "sites": [["Cr", "3d", 0.1674, 0.8326, 0], ["Te", "1a", 0, 0, 0.2276], ["I", "3d", 0.4969, 0.5031, 0.2438], ["I", "3d", 0.8362, 0.1638, 0.7582], ["Br", "1b", "1/3", "2/3", 0.7789]], "relaxed_in": "r²SCAN+U+rVV10 (U = 1 eV on Cr)", "starting_structure": "a calculated one, made by putting other elements into a structure from the Materials Project or the Crystallography Open Database and relaxing it with the learned potential PET-OMat"}, "ground_state": {"method": "r²SCAN+U+rVV10", "program": "dft", "energy_above_hull_meV_per_atom": 16, "magnetic_order": "ferromagnetic", "kind_of_order_is_decided_in_this_method": false}, "notes_on_the_results": {"notes": ["HSE06 puts the valence top at Γ, so the holes' masses may differ from these.", "The remaining notes are on the crystal's structure and ground state.", "The magnetic order is undecided, since the lowest states are too close to rank with confidence.", "The gap depends on the order: in r²SCAN+U+rVV10 and on the same k-points, another state, with opposed spins and no net moment, has a gap that is 0.16 eV wider."]}, "run_times": {"this_property": ["r²SCAN+U+rVV10 single point with band energies, 7 runs (11 atoms, 144 k-points, spin-polarised): from 25 s (bands at 2 k-points) to 2.8 min (bands at 320 k-points) on 16 vCPUs (Intel Xeon), summing to 9.7 min.", "BoltzTraP2, band interpolation and Boltzmann transport (11 atoms, 14 bands, 419 irreducible k-points): 27 s on 4 vCPUs (AMD EPYC).", "Together these used 2.6 vCPU-hours."]}}